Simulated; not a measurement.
{"formula": "VCrPt2", "space_group": "P4/mmm", "property": "plasma frequency and Fermi velocity", "method": {"name": "r²SCAN", "program": "The DFT code and BoltzTraP2 26.3.1", "known_error": "In our tests on 28 metals, its plasma frequencies missed the measured ones by 13% in the median and were mostly too high, most of all in the magnets Fe and FeSn, at 1.7 and 2.6 times the measured."}, "notes": ["BoltzTraP2 interpolated the bands from 320 irreducible k-points. The sums over the Fermi surface are at 300 K, without spin–orbit coupling. The plasma frequency is Drude's, unscreened. All electrons are taken to have one mean free path λ, which isn't calculated. Correlations that make electrons heavier are left out.", "These are the figures of the magnetic order that is given, and can change much with that order.", "The remaining notes are on the crystal's structure and ground state.", "r²SCAN puts the magnetic metals Cr, Fe and Co too low in energy beside many of their compounds, so one that has been made can seem unstable, most of all where that element is among its competing phases.", "r²SCAN can give a metal moments that are too large, or that the real one lacks, and can choose the wrong order."], "structure": {"cell": {"a": 3.861, "c": 3.833}, "sites": [["V", "1a", 0, 0, 0], ["Cr", "1c", 0.5, 0.5, 0], ["Pt", "2e", 0, 0.5, 0.5]], "relaxed_in": "r²SCAN", "starting_structure": "a calculated one from the Open Quantum Materials Database"}, "values": {"plasma_frequency_eV": 4.76, "rms_fermi_velocity_1e5_m_per_s": 4.19, "resistivity_times_mean_free_path_1e-16_ohm_m2": 9.97, "lowest_plasma_frequency_eV": 4.52, "highest_plasma_frequency_eV": 5.22, "resistivity_times_mean_free_path_along_best_axis_1e-16_ohm_m2": 8.85, "resistivity_times_mean_free_path_along_worst_axis_1e-16_ohm_m2": 10.6, "spin_polarisation_of_current_percent": -10}, "ground_state": {"method": "r²SCAN", "program": "dft", "energy_above_hull_meV_per_atom": 35, "magnetic_order": "ferrimagnetic"}, "notes_on_the_results": {"notes": ["The plasma frequency is 4.52 eV in the ab plane and 5.22 along c, with a root mean square of 4.76.", "The resistivity times λ is 10.6 × 10⁻¹⁶ Ω m² in the ab plane and 8.85 along c, with a harmonic mean of 9.97.", "The mean plasma frequency is 3.19 eV for the majority spin and 3.54 eV for the minority spin, which add in squares. In these sums the two spins have 0.28 and 0.43 states per eV and atom, with root-mean-square velocities of 4.46 and 4.00 × 10⁵ m/s. With one relaxation time, the current's spin polarisation is 10%, in favour of the minority spin."]}, "run_times": {"this_property": ["r²SCAN single point with band energies (4 atoms, 3,456 k-points, bands at 135 k-points, spin-polarised): 25 s on 4 vCPUs (AMD EPYC).", "r²SCAN single point with band energies, 2 runs (4 atoms, 3,456 k-points, bands at 320 k-points, spin-polarised): 13 to 14 s each on 16 vCPUs (AMD EPYC).", "BoltzTraP2, band interpolation and Boltzmann transport, 2 runs (4 atoms, 11 bands): 14 s (135 irreducible k-points) and 14 s (320 irreducible k-points) on 4 vCPUs (Intel Xeon).", "Together these used 11 vCPU-minutes."]}}